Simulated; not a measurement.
{"formula": "La2Ni2AsP", "space_group": "P-6m2", "property": "orbital make-up of the electronic states", "method": {"name": "r²SCAN, with Löwdin's projections of the states", "program": "our DFT code", "known_error": "In our tests on 61 crystals, our DFT code and VASP agreed within 0.05 eV on a centre and 1 point on a share nine times in ten, but another choice of orbitals often changes a share by 10 to 60% of itself, and typically moves a centre by 0.1 eV, or by 0.3 for an early metal's d and 0.7 for a metal's p."}, "notes": ["Our DFT code projects the states on free atoms' orbitals, made orthogonal by Löwdin's method, and our own script averages over energy, so counts and shares are approximate.", "A shell's centre is the mean energy of the middle 80% of its filled states, over all its element's atoms, and its marks are the means around their 10% and 90% points. Its count includes its share of the bonds, so a formally empty shell has one too.", "Energies are from the Fermi level, and states are counted down to −12 eV, or −17 for La 5d, As 4s, As 4p and P 3p. A shell may have gaps between its marks, so its centre is a mean and needn't be a level. Weight in a distant band can pull a mark far out, and the centre too.", "Densities of states are of both spins, and are converged to about 5%, except beside narrow peaks and in dips. Those at the Fermi level are averaged over about 0.1 eV, so beside a steep edge they take in its tail.", "The rest of the states lies in shells that aren't named, such as most elements' outer s, or in no orbital, as between the atoms. Most metals' empty p shells aren't projected on, so their neighbours' counts and shares take in part of that weight.", "The d shell of La is wide enough to take in part of the neighbours' states, so its weight in the filled states and at the Fermi level can be too high.", "The f shell of La is empty in the free atom, so its count is mixed in from other states, and its weight in the filled states and at the Fermi level depends much on the projection."], "values": {"filled_shells": {"La 5d": {"electrons_per_atom": 2.1, "centre_eV": null, "lower_mark_eV": null, "upper_mark_eV": -0.6}, "La 4f": {"electrons_per_atom": 0.2, "centre_eV": -1.92, "lower_mark_eV": -4.9, "upper_mark_eV": -0.5}, "Ni 3d": {"electrons_per_atom": 8.9, "centre_eV": -1.81, "lower_mark_eV": -3.4, "upper_mark_eV": -0.9}, "As 4s": {"electrons_per_atom": 1.5, "centre_eV": -11.28, "lower_mark_eV": -11.6, "upper_mark_eV": -9.4}, "As 4p": {"electrons_per_atom": 3.8, "centre_eV": -3.42, "lower_mark_eV": -5.1, "upper_mark_eV": -0.9}, "P 3p": {"electrons_per_atom": 3.9, "centre_eV": -3.49, "lower_mark_eV": -5.1, "upper_mark_eV": -1.0}}, "states_at_the_fermi_level_per_eV_per_atom": 0.35, "mean_states_per_eV_per_atom_in_ranges_from_the_fermi_level": {"−1.5 to 0 eV": 0.93, "−0.3 to 0 eV": 0.33, "0 to 0.3 eV": 0.58, "0 to 1.5 eV": 0.44}, "shares_at_the_fermi_level_percent": {"La 5d": 47, "Ni 3d": 25, "As 4p": 8, "P 3p": 5, "La 4f": 4, "the rest": 10}, "states_at_the_fermi_level_per_eV_per_atom_of_its_element": {"La 5d": 0.49, "La 4f": 0.043, "Ni 3d": 0.26, "As 4s": 0.004, "As 4p": 0.18, "P 3p": 0.11}}, "structure": {"cell": {"a": 4.08, "c": 8.266}, "sites": [["La", "2g", 0, 0, 0.244], ["Ni", "1c", "1/3", "2/3", 0], ["Ni", "1f", "2/3", "1/3", 0.5], ["As", "1d", "1/3", "2/3", 0.5], ["P", "1e", "2/3", "1/3", 0]], "relaxed_in": "r²SCAN", "starting_structure": "a calculated one from the Open Quantum Materials Database"}, "ground_state": {"method": "r²SCAN", "program": "our DFT code", "energy_above_hull_meV_per_atom": 30, "magnetic_order": "none"}, "notes_on_the_results": {"notes": ["Part of La 5d lies far down, among the s bands, which pull its lower mark down to −8.3 eV, and can pull its centre too, which comes out at −2.84 eV, so neither is given as a value.", "Within 1.5 eV of the Fermi level the density of states, per eV and atom and averaged over about 0.1 eV, is highest (1.60) at the lower end of that range. Within 1.5 eV of the Fermi level it is lowest (0.11) at +1.35 eV."]}, "run_times": {"this_property": ["Our DFT code, r²SCAN single point with density of states (6 atoms, 500 k-points, 2,888-point k-mesh for the density of states): 60 s on 4 vCPUs (AMD EPYC)."]}}